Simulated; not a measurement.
{"formula": "NbNi6Sb", "space_group": "Pmm2", "property": "Bader charges", "method": {"name": "r²SCAN, with Bader's analysis of the density", "program": "our DFT code", "known_error": "In our tests on over 100 crystals, our DFT code's and VASP's mean charges of an element differed by 0.01 e in the median, and by about 0.3 e at most, in perchlorates, where our DFT code's match a calculation with all the electrons."}, "notes": ["A Bader charge is not an oxidation state: in a salt it's usually smaller, and in an alloy it also counts how the atoms share the space.", "Our own script averages the atoms' charges, and gives any maximum of the density on a bond between two like atoms of a non-metal or metalloid to those atoms.", "Electrons between the atoms, as in an electride, count as an atom's unless the density has a maximum there.", "The values leave out spin–orbit coupling."], "structure": {"cell": {"a": 4.227, "b": 5.161, "c": 4.496}, "sites": [["Nb", "1a", 0, 0, 0], ["Ni", "1b", 0, 0.5, 0.0154], ["Ni", "1c", 0.5, 0, 0.6515], ["Ni", "2g", 0, 0.2507, 0.4936], ["Ni", "2h", 0.5, 0.2489, 0.1708], ["Sb", "1d", 0.5, 0.5, 0.6758]], "relaxed_in": "r²SCAN", "starting_structure": "a calculated one from the Open Quantum Materials Database"}, "values": {"mean_charges_e": {"Nb": 1.26, "Ni": -0.27, "Sb": 0.33}, "mean_basin_volumes_Å3": {"Nb": 12.6, "Ni": 11.6, "Sb": 16.0}}, "ground_state": {"method": "r²SCAN", "program": "our DFT code", "energy_above_hull_meV_per_atom": 58, "magnetic_order": "none"}, "run_times": {"this_property": ["Our DFT code, r²SCAN single point with Bader charges (8 atoms, 896 k-points): 1.9 min on 4 vCPUs (Intel Xeon)."]}}